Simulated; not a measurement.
{"formula": "Ba8Pt2Au3", "space_group": "C2/m", "property": "relaxed structure and formation energy", "method": {"name": "r²SCAN", "program": "our DFT code", "known_error": "On alloys and other crystals with few anions or none in our tests, it missed measured formation enthalpies by 0.05 eV per atom and volumes by 1.5% on average. Its competing phases and elements may have used any of our builds. Put on one zero, their energies agreed within 0.13 meV per atom in nine of ten, but about one magnetic run in fifty ended in another state."}, "notes": ["A learned potential took the relaxation's first steps, and DFT finished it. No distortion of lower symmetry was looked for, except any that an order of spins or orbitals brings, so the crystal may be unstable against one.", "The values with spin–orbit coupling rest on a further run, with no atom moved. All the others leave it out. In our tests on six compounds, our DFT code and VASP differed by 0.01 eV per atom on average in the coupling's effect on the formation energy.", "The hull is built from a list of measured and predicted phases of these elements, in the same method. Most of those were relaxed by a learned potential and then loosely by DFT, which in a few left the potential's cell as it was.", "In our tests the cohesive energies of 22 transition metals missed by 0.4 eV per atom on average, and a compound carries its elements' errors in proportion.", "The states at the Fermi level are averaged over about 0.1 eV.", "A label such as Ba1 counts that element's sites, in the structure's order.", "The formation energy is relative to bcc Ba, fcc Pt and fcc Au.", "Our list of phases has no other structure of this formula, so none was compared."], "values": {"formation_energy_eV_per_atom": -0.69, "energy_above_hull_meV_per_atom": 19, "cohesive_energy_eV_per_atom": 3.61, "band_gap_eV": 0.0, "states_at_fermi_level_per_eV_per_atom": 0.72, "unenhanced_sommerfeld_coefficient_mJ_per_K2_per_mol_of_atoms": 1.69, "density_g_per_cm3": 6.05, "volume_Å3_per_atom": 43.9, "magnetic_order": "none", "formation_energy_with_spin_orbit_eV_per_atom": -0.663, "band_gap_with_spin_orbit_eV": 0.0, "states_at_fermi_level_with_spin_orbit_per_eV_per_atom": 0.69, "dimensions_of_bonding": 3, "is_polar": false, "nearest_neighbours_Å": {"Ba–Pt": 3.09, "Ba–Au": 3.23}, "neighbours": {"Ba1": "1 Pt at 3.18 Å and 3 Au (2 at 3.25 and 1 at 3.35 Å)", "Ba2": "1 Pt at 3.09 Å and 2 Au at 3.23 Å", "Ba3": "2 Pt at 3.16 and 3.19 Å and 2 Au at 3.27 and 3.36 Å", "Pt": "6 Ba at 3.09 to 3.19 Å [octahedron, angles 86 to 98°]", "Au1": "6 Ba (2 at 3.35 and 4 at 3.36 Å) [octahedron, angles 84 to 96°]", "Au2": "6 Ba (2 at 3.23, 2 at 3.25 and 2 at 3.27 Å) [octahedron, angles 84 to 98°]"}, "lowest_mixture_of_other_formulas": [{"formula": "BaAu", "space_group": "Pnma", "share_of_atoms": 0.462, "formation_energy_eV_per_atom": -0.789, "structure_is_from": "the Materials Project"}, {"formula": "Ba3Pt", "space_group": "R-3", "share_of_atoms": 0.308, "formation_energy_eV_per_atom": -0.579, "structure_is_from": "our own calculations"}, {"formula": "Ba2Pt", "space_group": "R-3m", "share_of_atoms": 0.231, "formation_energy_eV_per_atom": -0.723, "structure_is_from": "Alexandria"}], "energy_above_that_mixture_meV_per_atom": 19}, "structure": {"cell": {"a": 16.163, "b": 9.312, "c": 8.038, "beta": 109.33}, "sites": [["Ba", "4i", 0.1247, 0, 0.7406], ["Ba", "4i", 0.3718, 0, 0.2812], ["Ba", "8j", 0.1331, 0.2411, 0.2704], ["Pt", "4i", 0.2516, 0, 0.5112], ["Au", "2a", 0, 0, 0], ["Au", "4h", 0, 0.2486, 0.5]], "relaxed_in": "r²SCAN", "before_relaxation": {"source": "a calculated one from the Alexandria database", "space_group": "C2/m", "cell": {"a": 16.367, "b": 9.422, "c": 8.035, "beta": 109.51}, "sites": [["Ba", "4i", 0.1245, 0, 0.7396], ["Ba", "4i", 0.3708, 0, 0.2758], ["Ba", "8j", 0.1335, 0.2411, 0.2698], ["Pt", "4i", 0.252, 0, 0.511], ["Au", "2a", 0, 0, 0], ["Au", "4h", 0, 0.2511, 0.5]]}}, "notes_on_the_results": {"notes": ["No lower state came from starting with parallel spins."]}, "run_times": {"relaxation_and_ground_state": ["The learned potential PET-MAD, first guess at the structure, which DFT may not use (13 atoms): 10 s on 4 vCPUs (AMD EPYC).", "Our DFT code, r²SCAN single point, 2 runs (13 atoms): 18 s (72 k-points, light settings) and 62 s (24 k-points, spin-polarised) on 4 vCPUs (AMD EPYC).", "Our DFT code, r²SCAN single point, 2 runs (13 atoms, 72 k-points, spin-polarised, light settings): 15 to 29 s each on 16 vCPUs (AMD EPYC).", "Our DFT code, r²SCAN relaxation, 2 runs (13 atoms): 23 s (64 k-points, 6 steps) and 26 s (162 k-points, 3 steps) on 16 vCPUs (AMD EPYC).", "Our DFT code, r²SCAN single point with band energies (13 atoms, 96 k-points, bands at 112 k-points): 33 s on 16 vCPUs (AMD EPYC).", "Our DFT code, r²SCAN single point with density of states (13 atoms, 48 k-points, 384-point k-mesh for the density of states): 25 s on 16 vCPUs (AMD EPYC).", "Our DFT code, r²SCAN+SOC single point with density of states (13 atoms, 48 k-points, 384-point k-mesh for the density of states): 94 s on 16 vCPUs (AMD EPYC).", "Together these used 71 vCPU-minutes."]}}